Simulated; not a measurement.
{"material": "Ge/Si₀.₁₈₇₅Ge₀.₈₁₂₅ on Ge(001)", "family": "junctions of silicon, germanium and tin", "design": {"substrate": "Ge", "face": "001", "first": "Ge", "second": "Si0.1875Ge0.8125"}, "junction": "Ge/Si₀.₁₈₇₅Ge₀.₈₁₂₅ on Ge(001)", "substrate": "Ge", "face": "001", "method": "VASP. Each layer is strained to the substrate's lattice and relaxed in r²SCAN+rVV10. Its band edges are HSE06's, plus the shift that spin–orbit coupling gives the valence edge in r²SCAN. A superlattice of the two, relaxed in r²SCAN, lines them up. An alloy's conduction edge is the centre of its lowest unfolded valley. Its valence edge comes from the centre of its cell's three top levels, split again by the standard three-band formula, with its parents' calculated splitting under this strain and the cell's own strength of spin–orbit coupling.", "check_against_measurements": {"summary": "Against 19 measured junctions on (001), the barrier for holes missed by 0.10 eV on average, which passed narrowly. Most were measured by only one laboratory each, 17 have pure silicon as one side, and only three differ in tin, by up to 10%. The four barriers for electrons all join silicon to alloys with at most 35% germanium, so those in germanium-rich or tin alloys are unchecked, as are junctions of germanium with its tin alloys, the (110) face and the gaps.", "properties": {"barrier for holes": {"bar": "met", "least_change_taken_as_resolved": "0.2 eV"}, "barrier for electrons": {"bar": "missed, with only four measured junctions against the six needed, though those were 0.05 eV off on average", "least_change_taken_as_resolved": "0.2 eV"}}}, "limits": "The atoms are at rest and the interfaces abrupt. Each layer is taken as coherent and uniform, whether or not it could be grown so. This method's gaps are mostly too small, by up to about 0.3 eV in cubic III–V compounds, 0.5 in cubic II–VI ones and 0.9 in ZnO, so it can close a narrow gap that is really open. Against the centre of the top levels in cells of 256 atoms, in r²SCAN without spin–orbit coupling, an alloy's valence edge was mostly within 0.04 eV, but up to 0.12 too low in alloys of very unlike anions, whose highest, partly localised level lay up to 0.18 above it. The small cell also mixes the valleys, so the conduction edge can lie 0.3 eV above the cell's lowest level, and is then uncertain by about 0.1.", "definition": "A barrier is the step in energy that a carrier meets in passing from the first layer into the second, as the mean of the superlattice's two interfaces. For electrons it is the second layer's conduction edge less the first's, and for holes the first layer's valence edge less the second's.", "barriers_eV": {"HSE06": {"electrons": -0.009, "holes": 0.078}, "HSE06 with spin–orbit coupling": {"electrons": -0.009, "holes": 0.117}}, "alignment_as_calculated": "of type II, with electrons in the second layer and holes in the first, whose edges lie 0.71 eV apart, though its smaller barrier is near enough to zero for the method's error to change the type", "first_layer": {"material": "Ge", "cell": "four atoms", "unstrained_a_by_Vegards_law_A": 5.65, "mean_strain_in_plane_percent": 0.0, "strain_along_growth_axis_percent": 0.0, "mean_tensile_stress_in_plane_GPa": -0.0, "mean_bond_lengths_A": {"Ge–Ge": 2.447}, "band_gap_eV": {"HSE06": 0.812, "HSE06 with spin–orbit coupling": 0.716}, "HSE06_valleys_above_conduction_edge_eV": {"L": [-0.0, -0.0, 0.0, 0.0], "Γ": [0.09], "Δ": [0.24, 0.24, 0.24], "X": [0.44, 0.44, 0.44]}, "r2SCAN_splitting_of_top_two_valence_bands_eV": 0.0, "structure_before_relaxing": {"cell_A": [[3.995, 0.0, 0.0], [0.0, 3.995, 0.0], [0.0, 0.0, 5.65]], "symbols": ["Ge", "Ge", "Ge", "Ge"], "positions_A": [[0.0, 0.0, 0.706], [1.998, 0.0, 2.119], [1.998, 1.998, 3.531], [0.0, 1.998, 4.944]]}, "structure_after_relaxing": {"cell_A": [[3.995, 0.0, 0.0], [0.0, 3.995, 0.0], [0.0, 0.0, 5.65]], "symbols": ["Ge", "Ge", "Ge", "Ge"], "positions_A": [[0.0, 0.0, 0.706], [1.998, 0.0, 2.119], [1.998, 1.998, 3.531], [0.0, 1.998, 4.944]]}}, "second_layer": {"material": "Si0.1875Ge0.8125", "cell": "one special quasirandom structure of 32 atoms", "unstrained_a_by_Vegards_law_A": 5.609, "mean_strain_in_plane_percent": 0.73, "strain_along_growth_axis_percent": -0.67, "mean_tensile_stress_in_plane_GPa": 1.2, "mean_bond_lengths_A": {"Ge–Ge": 2.45, "Si–Ge": 2.412, "Si–Si": 2.372}, "band_gap_eV": {"HSE06": 0.881, "HSE06 with spin–orbit coupling": 0.824}, "HSE06_valleys_above_conduction_edge_eV": {"Δ": [0.15, 0.15, 0.0], "L": [0.05, 0.06, 0.06, 0.05], "X": [0.27, 0.25, 0.14], "Γ": [0.44]}, "splitting_of_top_two_valence_bands_from_its_parents_under_this_strain_eV": 0.071, "small_cells_own_highest_level_above_the_valence_edge_eV": 0.003, "structure_before_relaxing": {"cell_A": [[7.99, 0.0, 0.0], [0.0, 7.99, 0.0], [0.0, 0.0, 11.141]], "symbols": ["Ge", "Ge", "Si", "Ge", "Si", "Ge", "Ge", "Ge", "Ge", "Ge", "Ge", "Ge", "Si", "Ge", "Ge", "Ge", "Ge", "Si", "Ge", "Ge", "Ge", "Ge", "Ge", "Ge", "Ge", "Ge", "Si", "Ge", "Ge", "Si", "Ge", "Ge"], "positions_A": [[0.0, 0.0, 0.696], [1.998, 0.0, 2.089], [1.998, 1.998, 3.482], [0.0, 1.998, 4.874], [0.0, 0.0, 6.267], [1.998, 0.0, 7.66], [1.998, 1.998, 9.052], [0.0, 1.998, 10.445], [0.0, 3.995, 0.696], [1.998, 3.995, 2.089], [1.998, 5.993, 3.482], [0.0, 5.993, 4.874], [0.0, 3.995, 6.267], [1.998, 3.995, 7.66], [1.998, 5.993, 9.052], [0.0, 5.993, 10.445], [3.995, 0.0, 0.696], [5.993, 0.0, 2.089], [5.993, 1.998, 3.482], [3.995, 1.998, 4.874], [3.995, 0.0, 6.267], [5.993, 0.0, 7.66], [5.993, 1.998, 9.052], [3.995, 1.998, 10.445], [3.995, 3.995, 0.696], [5.993, 3.995, 2.089], [5.993, 5.993, 3.482], [3.995, 5.993, 4.874], [3.995, 3.995, 6.267], [5.993, 3.995, 7.66], [5.993, 5.993, 9.052], [3.995, 5.993, 10.445]]}, "structure_after_relaxing": {"cell_A": [[7.99, 0.0, 0.0], [0.0, 7.99, 0.0], [0.0, 0.0, 11.143]], "symbols": ["Ge", "Ge", "Si", "Ge", "Si", "Ge", "Ge", "Ge", "Ge", "Ge", "Ge", "Ge", "Si", "Ge", "Ge", "Ge", "Ge", "Si", "Ge", "Ge", "Ge", "Ge", "Ge", "Ge", "Ge", "Ge", "Si", "Ge", "Ge", "Si", "Ge", "Ge"], "positions_A": [[-0.031, -0.001, 0.726], [1.993, 0.026, 2.118], [1.989, 2.001, 3.501], [0.019, 1.998, 4.898], [-0.001, 0.001, 6.255], [1.969, -0.005, 7.632], [1.989, 1.993, 9.048], [-0.013, 1.997, 10.454], [-0.0, 3.995, 0.709], [1.993, 3.968, 2.119], [1.988, 5.989, 3.502], [-0.036, 5.994, 4.898], [-0.029, 3.995, 6.27], [1.97, 4.0, 7.633], [1.99, 5.997, 9.048], [-0.004, 5.992, 10.453], [4.026, -0.001, 0.724], [5.997, -0.026, 2.117], [6.001, 1.971, 3.472], [3.976, 1.999, 4.852], [3.995, 0.001, 6.255], [6.021, 0.005, 7.632], [6.002, 2.025, 9.019], [4.008, 1.997, 10.44], [3.995, 3.995, 0.708], [5.997, 4.022, 2.118], [6.001, 6.019, 3.474], [4.029, 5.993, 4.852], [4.026, 3.995, 6.271], [6.02, 3.991, 7.632], [6.002, 5.966, 9.019], [4.0, 5.992, 10.44]]}}, "superlattice_before_relaxing": {"cell_A": [[7.99, 0.0, 0.0], [0.0, 7.99, 0.0], [0.0, 0.0, 33.665]], "symbols": ["Ge", "Ge", "Ge", "Ge", "Ge", "Ge", "Ge", "Ge", "Ge", "Ge", "Ge", "Ge", "Ge", "Ge", "Ge", "Ge", "Ge", "Ge", "Ge", "Ge", "Ge", "Ge", "Ge", "Ge", "Ge", "Ge", "Ge", "Ge", "Ge", "Ge", "Ge", "Ge", "Ge", "Ge", "Ge", "Ge", "Ge", "Ge", "Ge", "Ge", "Ge", "Ge", "Ge", "Ge", "Ge", "Ge", "Ge", "Ge", "Ge", "Ge", "Si", "Ge", "Si", "Ge", "Ge", "Ge", "Ge", "Ge", "Ge", "Ge", "Si", "Ge", "Ge", "Ge", "Ge", "Si", "Ge", "Ge", "Ge", "Ge", "Ge", "Ge", "Ge", "Ge", "Si", "Ge", "Ge", "Si", "Ge", "Ge", "Ge", "Ge", "Si", "Ge", "Ge", "Ge", "Ge", "Ge", "Ge", "Si", "Ge", "Ge", "Ge", "Ge", "Si", "Ge"], "positions_A": [[7.99, 7.99, 0.706], [1.998, 7.99, 2.119], [1.998, 1.998, 3.531], [7.99, 1.998, 4.944], [7.99, 7.99, 6.356], [1.998, 7.99, 7.769], [1.998, 1.998, 9.181], [7.99, 1.998, 10.594], [7.99, 7.99, 12.006], [1.998, 7.99, 13.419], [1.998, 1.998, 14.831], [7.99, 1.998, 16.244], [7.99, 3.995, 0.706], [1.998, 3.995, 2.119], [1.998, 5.993, 3.531], [7.99, 5.993, 4.944], [7.99, 3.995, 6.356], [1.998, 3.995, 7.769], [1.998, 5.993, 9.181], [7.99, 5.993, 10.594], [7.99, 3.995, 12.006], [1.998, 3.995, 13.419], [1.998, 5.993, 14.831], [7.99, 5.993, 16.244], [3.995, 7.99, 0.706], [5.993, 7.99, 2.119], [5.993, 1.998, 3.531], [3.995, 1.998, 4.944], [3.995, 7.99, 6.356], [5.993, 7.99, 7.769], [5.993, 1.998, 9.181], [3.995, 1.998, 10.594], [3.995, 7.99, 12.006], [5.993, 7.99, 13.419], [5.993, 1.998, 14.831], [3.995, 1.998, 16.244], [3.995, 3.995, 0.706], [5.993, 3.995, 2.119], [5.993, 5.993, 3.531], [3.995, 5.993, 4.944], [3.995, 3.995, 6.356], [5.993, 3.995, 7.769], [5.993, 5.993, 9.181], [3.995, 5.993, 10.594], [3.995, 3.995, 12.006], [5.993, 3.995, 13.419], [5.993, 5.993, 14.831], [3.995, 5.993, 16.244], [7.959, 7.989, 17.676], [1.993, 0.026, 19.068], [1.989, 2.001, 20.451], [0.019, 1.998, 21.848], [7.989, 0.001, 23.205], [1.969, 7.986, 24.582], [1.989, 1.993, 25.998], [7.977, 1.997, 27.404], [7.99, 3.995, 17.659], [1.993, 3.968, 19.069], [1.988, 5.989, 20.452], [7.955, 5.994, 21.848], [7.961, 3.995, 23.22], [1.97, 4.0, 24.583], [1.99, 5.997, 25.998], [7.987, 5.992, 27.403], [4.026, 7.989, 17.674], [5.997, 7.965, 19.067], [6.001, 1.971, 20.422], [3.976, 1.999, 21.802], [3.995, 0.001, 23.205], [6.021, 0.005, 24.582], [6.002, 2.025, 25.969], [4.008, 1.997, 27.39], [3.995, 3.995, 17.658], [5.997, 4.022, 19.068], [6.001, 6.019, 20.424], [4.029, 5.993, 21.802], [4.026, 3.995, 23.221], [6.02, 3.991, 24.582], [6.002, 5.966, 25.969], [4.0, 5.992, 27.39], [7.959, 7.989, 28.819], [1.993, 0.026, 30.211], [1.989, 2.001, 31.594], [0.019, 1.998, 32.991], [7.99, 3.995, 28.803], [1.993, 3.968, 30.212], [1.988, 5.989, 31.595], [7.955, 5.994, 32.991], [4.026, 7.989, 28.817], [5.997, 7.965, 30.21], [6.001, 1.971, 31.565], [3.976, 1.999, 32.945], [3.995, 3.995, 28.801], [5.997, 4.022, 30.211], [6.001, 6.019, 31.567], [4.029, 5.993, 32.945]]}, "superlattice_after_relaxing": {"cell_A": [[7.99, 0.0, 0.0], [0.0, 7.99, 0.0], [0.0, 0.0, 33.665]], "symbols": ["Ge", "Ge", "Ge", "Ge", "Ge", "Ge", "Ge", "Ge", "Ge", "Ge", "Ge", "Ge", "Ge", "Ge", "Ge", "Ge", "Ge", "Ge", "Ge", "Ge", "Ge", "Ge", "Ge", "Ge", "Ge", "Ge", "Ge", "Ge", "Ge", "Ge", "Ge", "Ge", "Ge", "Ge", "Ge", "Ge", "Ge", "Ge", "Ge", "Ge", "Ge", "Ge", "Ge", "Ge", "Ge", "Ge", "Ge", "Ge", "Ge", "Ge", "Si", "Ge", "Si", "Ge", "Ge", "Ge", "Ge", "Ge", "Ge", "Ge", "Si", "Ge", "Ge", "Ge", "Ge", "Si", "Ge", "Ge", "Ge", "Ge", "Ge", "Ge", "Ge", "Ge", "Si", "Ge", "Ge", "Si", "Ge", "Ge", "Ge", "Ge", "Si", "Ge", "Ge", "Ge", "Ge", "Ge", "Ge", "Si", "Ge", "Ge", "Ge", "Ge", "Si", "Ge"], "positions_A": [[7.99, 7.991, 0.715], [1.999, 7.985, 2.123], [1.997, 2.0, 3.527], [7.992, 1.999, 4.946], [7.991, 7.99, 6.358], [1.997, 7.99, 7.772], [1.997, 1.998, 9.184], [7.99, 1.998, 10.599], [7.99, 7.99, 12.011], [1.998, 7.991, 13.423], [1.999, 1.991, 14.848], [7.98, 1.991, 16.249], [7.984, 3.996, 0.704], [1.999, 4.001, 2.112], [1.997, 5.991, 3.536], [7.989, 5.992, 4.946], [7.99, 3.995, 6.359], [1.997, 3.996, 7.772], [1.997, 5.993, 9.184], [7.991, 5.992, 10.599], [7.991, 3.995, 12.015], [1.998, 3.993, 13.433], [1.999, 5.999, 14.84], [7.992, 5.998, 16.249], [3.995, 7.991, 0.712], [5.991, 7.997, 2.124], [5.992, 1.998, 3.539], [3.993, 1.999, 4.946], [3.994, 7.99, 6.358], [5.993, 7.991, 7.772], [5.993, 1.998, 9.185], [3.994, 1.998, 10.598], [3.995, 7.99, 12.009], [5.991, 7.988, 13.423], [5.991, 1.996, 14.832], [4.004, 1.991, 16.257], [4.001, 3.996, 0.701], [5.991, 3.99, 2.122], [5.992, 5.993, 3.53], [3.996, 5.992, 4.946], [3.995, 3.995, 6.36], [5.993, 3.995, 7.772], [5.993, 5.992, 9.185], [3.994, 5.992, 10.598], [3.993, 3.995, 12.013], [5.991, 3.996, 13.425], [5.991, 5.993, 14.84], [3.993, 5.998, 16.257], [7.964, 7.989, 17.675], [1.99, 0.027, 19.076], [1.987, 2.002, 20.452], [0.018, 1.999, 21.848], [7.989, 0.001, 23.202], [1.969, 7.986, 24.578], [1.989, 1.994, 25.994], [7.977, 1.997, 27.401], [7.99, 3.994, 17.646], [1.99, 3.967, 19.066], [1.987, 5.987, 20.452], [7.954, 5.993, 21.848], [7.96, 3.996, 23.219], [1.97, 4.0, 24.579], [1.989, 5.997, 25.994], [7.986, 5.992, 27.401], [4.021, 7.989, 17.687], [6.0, 7.964, 19.064], [6.004, 1.97, 20.419], [3.977, 2.0, 21.798], [3.996, 0.001, 23.2], [6.022, 0.005, 24.577], [6.004, 2.027, 25.963], [4.01, 1.997, 27.382], [3.995, 3.994, 17.659], [6.0, 4.022, 19.063], [6.003, 6.019, 20.42], [4.03, 5.992, 21.798], [4.028, 3.996, 23.218], [6.021, 3.991, 24.577], [6.004, 5.965, 25.963], [4.002, 5.992, 27.382], [7.957, 7.989, 28.817], [1.999, 0.027, 30.197], [2.0, 1.994, 31.583], [0.024, 1.993, 32.958], [7.99, 3.995, 28.803], [1.999, 3.967, 30.209], [1.998, 5.995, 31.583], [7.958, 5.999, 32.958], [4.029, 7.989, 28.807], [5.992, 7.965, 30.206], [5.992, 1.97, 31.562], [3.973, 1.993, 32.956], [3.996, 3.995, 28.793], [5.992, 4.023, 30.208], [5.991, 6.02, 31.563], [4.026, 5.999, 32.956]]}, "run_times": ["r²SCAN+rVV10 relaxation of a strained layer in VASP, 2 runs (4 to 32 atoms): 76 to 1,365 s each on 16 vCPUs (AMD EPYC, Intel Xeon).", "r²SCAN and HSE06 levels of a strained layer in VASP, 2 runs (4 to 32 atoms): 237 to 2,343 s each on 16 vCPUs (Intel Xeon).", "r²SCAN levels of a strained layer, without and with spin–orbit coupling, in VASP, 2 runs (4 to 32 atoms): 44 to 821 s each on 16 vCPUs (AMD EPYC, Intel Xeon).", "r²SCAN relaxation of the superlattice in VASP (96 atoms): 1,317 s on 60 vCPUs (Intel Xeon)."]}